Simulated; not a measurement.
{"formula": "TiRhGa2", "space_group": "Cmcm", "property": "orbital make-up of the electronic states", "method": {"name": "r²SCAN, with Löwdin's projections of the states", "program": "our DFT code", "known_error": "In our tests on 61 crystals, our DFT code and VASP agreed within 0.05 eV on a centre and 1 point on a share nine times in ten, but another choice of orbitals often changes a share by 10 to 60% of itself, and typically moves a centre by 0.1 eV, or by 0.3 for an early metal's d and 0.7 for a metal's p."}, "notes": ["Our DFT code projects the states on free atoms' orbitals, made orthogonal by Löwdin's method, and our own script averages over energy, so counts and shares are approximate.", "A shell's centre is the mean energy of the middle 80% of its filled states, over all its element's atoms, and its marks are the means around their 10% and 90% points. Its count includes its share of the bonds, so a formally empty shell has one too.", "Energies are from the Fermi level, and states are counted down to −12 eV, or −17 for Ti 3d, Ga 4s and Ga 4p. A shell may have gaps between its marks, so its centre is a mean and needn't be a level. Weight in a distant band can pull a mark far out, and the centre too.", "Densities of states are of both spins, and are converged to about 5%, except beside narrow peaks and in dips. Those at the Fermi level are averaged over about 0.1 eV, so beside a steep edge they take in its tail.", "The rest of the states lies in shells that aren't named, such as most elements' outer s, or in no orbital, as between the atoms. Most metals' empty p shells aren't projected on, so their neighbours' counts and shares take in part of that weight."], "values": {"filled_shells": {"Ti 3d": {"electrons_per_atom": 2.8, "centre_eV": -1.59, "lower_mark_eV": -4.8, "upper_mark_eV": -0.2}, "Rh 4d": {"electrons_per_atom": 8.4, "centre_eV": -2.86, "lower_mark_eV": -4.8, "upper_mark_eV": -1.1}, "Ga 4s": {"electrons_per_atom": 1.0, "centre_eV": -7.12, "lower_mark_eV": -9.6, "upper_mark_eV": -2.7}, "Ga 4p": {"electrons_per_atom": 2.3, "centre_eV": -3.43, "lower_mark_eV": -7.7, "upper_mark_eV": -0.6}}, "states_at_the_fermi_level_per_eV_per_atom": 0.48, "mean_states_per_eV_per_atom_in_ranges_from_the_fermi_level": {"−1.5 to 0 eV": 0.69, "−0.3 to 0 eV": 0.66, "0 to 0.3 eV": 0.37, "0 to 1.5 eV": 0.74}, "shares_at_the_fermi_level_percent": {"Ti 3d": 57, "Rh 4d": 20, "Ga 4p": 18, "Ga 4s": 2, "the rest": 3}, "states_at_the_fermi_level_per_eV_per_atom_of_its_element": {"Ti 3d": 1.11, "Rh 4d": 0.39, "Ga 4s": 0.015, "Ga 4p": 0.17}}, "structure": {"cell": {"a": 4.121, "b": 9.514, "c": 6.249}, "sites": [["Ti", "4c", 0, 0.0795, 0.25], ["Rh", "4c", 0, 0.8027, 0.25], ["Ga", "8f", 0, 0.3709, 0.043]], "relaxed_in": "r²SCAN", "starting_structure": "a calculated one from the Alexandria database"}, "ground_state": {"method": "r²SCAN", "program": "our DFT code", "energy_above_hull_meV_per_atom": 111, "magnetic_order": "none"}, "notes_on_the_results": {"notes": ["Within 1.5 eV of the Fermi level the density of states, per eV and atom and averaged over about 0.1 eV, is highest (1.31) at the upper end of that range. Within 1.5 eV of the Fermi level it is lowest (0.25) at +0.35 eV."]}, "run_times": {"this_property": ["Our DFT code, r²SCAN single point with density of states (8 atoms, 486 k-points, 3,179-point k-mesh for the density of states): 36 s on 16 vCPUs (Intel Xeon)."]}}